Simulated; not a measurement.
{"series": "ZrCl2*, on the clean faces of conductors", "what_changes": "the face", "about": "These values are gathered from the members' own records, and the series may have further members that aren't given here. A pair of members is compared in the methods that have both. The methods disagree on it if two put it in opposite orders, each by more than any stated margin, and it's otherwise too close to tell if one is within that margin. Signs are counted likewise. A percentage is null where the mean size is within the margin. Agreement between methods doesn't show that they're right.", "quantities": [{"quantity": "the energy of Zr(solid) + 2 HCl(g) → ZrCl2* + H2(g), in eV", "methods_and_checks": ["Plane-wave PAW DFT. rev-vdW-DF2 made the structures and vibrations, from starts that learned potentials proposed, and r²SCAN+rVV10, optB88-vdW and RPBE are single points on those structures. optB88-vdW is close kin to rev-vdW-DF2, so their agreement shows little, and RPBE has no dispersion, so it binds large fragments too weakly. A star marks what is adsorbed. Each fragment is alone in its cell on a clean face, where a film that grows is crowded and rough. Energies are electronic, with no zero-point energy unless they say so. Against 9 binding energies of H, O and small molecules on Ru, Rh and Ir, derived from measurements, the mean absolute error was 0.33 eV (29% of the mean size) in rev-vdW-DF2, 0.49 (43%) in r²SCAN+rVV10, 0.33 (29%) in optB88-vdW and 0.29 (25%) in RPBE. In rev-vdW-DF2, all of them were too strong. RPBE's error is mostly that of NH₃ and two alkanes, which it binds too weakly or not at all. In rev-vdW-DF2, 7 differences between them of over 0.2 eV (0.61 on average) were 25% off, and 100% had the right sign. So rev-vdW-DF2 missed our pass mark (0.2 eV and 25%, with differences under 50% off and 85% right in sign). Trends between faces are barely tested. No measured case had a halogen, a precursor or a large ligand, or was on Mo or a compound. In all 26 whole reactions that were checked against tabulated enthalpies (of metal halides, carbonyls and RuO₄), all four methods put the way from the gaseous precursor to the film too far uphill, by a mean 1.6 to 1.9 eV a molecule (47% to 57% of the mean size). Their spread doesn't show this error, and how it's shared among the steps is unknown."], "members": [{"member": "D0₂₃-ZrAl₃(110)", "rev-vdW-DF2": -3.97, "r²SCAN+rVV10": -4.27, "optB88-vdW": -4.11, "RPBE": -3.57}, {"member": "ZrSi₂(021)", "rev-vdW-DF2": -4.47, "r²SCAN+rVV10": -4.77, "optB88-vdW": -4.57, "RPBE": -3.8}], "agreement": {"margin": 0.05, "all methods but RPBE": {"on_each_member's_sign": {"agree": 2, "disagree": 0}, "on_each_pair's_order": {"agree": 1, "disagree": 0}}, "all methods": {"on_each_member's_sign": {"agree": 2, "disagree": 0}, "on_each_pair's_order": {"agree": 1, "disagree": 0}}, "r²SCAN+rVV10 against rev-vdW-DF2": {"on_each_member's_sign": {"agree": 2, "disagree": 0}, "on_each_pair's_order": {"agree": 1, "disagree": 0}, "mean_difference": -0.3, "mean_absolute_difference_as_percent_of_the_mean_size": 7.1, "mean_absolute_difference_in_changes_between_members_as_percent_of_their_mean_size": 0.0}, "optB88-vdW against rev-vdW-DF2": {"on_each_member's_sign": {"agree": 2, "disagree": 0}, "on_each_pair's_order": {"agree": 1, "disagree": 0}, "mean_difference": -0.12, "mean_absolute_difference_as_percent_of_the_mean_size": 2.8, "mean_absolute_difference_in_changes_between_members_as_percent_of_their_mean_size": 8.0}, "RPBE against rev-vdW-DF2": {"on_each_member's_sign": {"agree": 2, "disagree": 0}, "on_each_pair's_order": {"agree": 1, "disagree": 0}, "mean_difference": 0.535, "mean_absolute_difference_as_percent_of_the_mean_size": 12.7, "mean_absolute_difference_in_changes_between_members_as_percent_of_their_mean_size": 54.0}}}]}